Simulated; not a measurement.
{"step": "CO* → C* + O*", "covered_by": "O*, 6 in the cell, or 6.6 a nm²", "face": "CoAl(110)", "about": "Part of a network of reactions for the thermal atomic layer deposition of CoAl on itself. The slab was cut from the crystal at rev-vdW-DF2's lattice (a = 2.839 Å), and is 6.2 Å thick, with its lowest 50% of atoms held and Al and Co outermost. It's the face that NiAl and RhAl have lowest in rev-vdW-DF2, and its surface energy is 5% above that of CoAl's own lowest, (210), at the middle of the film's range of chemical potentials. In rev-vdW-DF2's tests of this slab with Cl, CO and an adatom, a finer k-mesh than the energies' moved an energy of adsorption by up to 0.02 eV (0.8%), a wider cell (where the site was the same) by 0.006 eV (0.3%), and more held layers by 0.04 eV (1.9%), where the percentages are of those energies' mean size. The clean slab has no moment in rev-vdW-DF2, but r²SCAN+rVV10 has a magnetic state that is 41 meV an atom lower, which isn't used.", "method": "Plane-wave PAW DFT in our DFT code. rev-vdW-DF2 made the structures and vibrations, from starts that learned potentials proposed, and r²SCAN+rVV10, optB88-vdW and RPBE are single points on those structures. optB88-vdW is close kin to rev-vdW-DF2, so their agreement shows little. RPBE has no dispersion, so it binds large fragments too weakly, to the slab and to each other. A star marks what is adsorbed. Energies are electronic, with no zero-point energy unless they say so. PET-MAD ran with D3 dispersion. The slab is Al32Co32, with its lowest 32 atoms held, in a cell of 0.91 nm² by 22.5 Å, with a dipole correction. Its k-mesh is 2×2 shifted for structures and 3×3 shifted for energies, which are extrapolated from a Gaussian smearing of 0.2 eV. Each energy had a search for lower electronic states. rev-vdW-DF2's also tested for a magnet, and the other methods have spin only where it found one. In a bond or a structure the slab's atoms are marked (s) and the layer's (l), and z is from the slab's highest atom under the layer alone. Atoms count as bonded within 1.22 times the sum of their covalent radii plus 0.1 Å, and hollows of different stacking aren't told apart. Wavenumbers are with the slab held still, so by the reduced mass the stretch of a bond to one of its atoms is too low, by up to about half where that atom is much the lighter. The layer is held still too, so the stretch of a heavy atom's bond to one of its light atoms can be several times too low. The layer's copies are spectators, and whatever the equation names is added to them. Every structure has that same count, which stay whole on the slab but are arranged anew, and its energy is taken against the layer alone, as its own search arranged it, which needn't be the lowest way. What is added can squeeze the spectators into the rest of a small cell, which can cost more than on a wide face at this coverage. Only a metal atom that is added, bare or in a complex, may bond to spectators, and not if one of its ligands is their like. Any other bond to one counts as another species, and so as another step. Whether such a layer would form, or last at a process's temperature, isn't tested here. Each reactant and product is at its lowest found, in a cell of its own with the whole layer.", "the_layer_alone_in_rev-vdW-DF2": {"copies_by_their_bonds": {"O to 2 Al and 1 Co": 6}}, "search": "The learned potential PET-MAD began 18 scans and 40 guesses with the bonds half made, tried tops in 64 further arrangements of the spectators, and refined the lowest. DFT tried 2 of its lowest paths, and a lower one may exist. Moves between sites, of the spectators too, are taken to be faster than the step.", "known_errors": ["Against 15 barriers of small molecules on Ru, Rh, Ir and NiAl, derived from measurements (three are those of functionals that match molecular beams, one of them RPBE), the mean absolute error was 0.41 eV (46% of the mean size) in rev-vdW-DF2, 0.50 (55%) in r²SCAN+rVV10, 0.35 (39%) in optB88-vdW and 0.16 (18%) in RPBE. On average rev-vdW-DF2 put the 7 from the gas 0.56 eV (77%) too low, the 5 splittings on the surface 0.29 eV (31%) too low and the 3 recombinations 0.28 eV (22%) too high. In rev-vdW-DF2, 29 differences between them of over 0.2 eV (0.87 on average) were 58% off, and 86% had the right sign. So rev-vdW-DF2 missed our pass mark (0.2 eV and 25%, with differences under 50% off and 85% right in sign). RPBE met it. Trends between faces are barely tested. No measured case had a halogen, a precursor or a large ligand, or was on Mo or a silicide.", "That check is of clean faces. Among spectators only two values were checked, water's binding among O on Ru and CO's barrier to burning among O on Rh (with 0.44 of a layer, against the measured 0.5), and the mean absolute error was 0.18 eV (20% of the mean size) in rev-vdW-DF2, 0.33 (37%) in r²SCAN+rVV10, 0.18 (21%) in optB88-vdW and 0.27 (30%) in RPBE. These are too few for a pass.", "A lower arrangement may exist. A fragment that is no step's reactant has seldom had such a start.", "Of 161 random states and tops on covered faces, a search twice as long from another seed found one lower by over 0.1 eV for 29 (18%), by 1.12 eV at most, and only a higher one for 25. It found one for 1 of the 2 that had none.", "In 14 random cases with no spin in the narrower cells, VASP's r²SCAN+rVV10 gave the saddles' heights over their two ends within 0.008 eV of this program's on average (1.0% of their mean size), and 0.04 eV at worst."], "outcome": "The top is a saddle that was converged on DFT's forces, with a negative curvature along its mode. DFT relaxations from its two sides gave the structures before and after it. Those could stop at 0.05 eV/Å, so either may be a shelf and no true minimum.", "top_above_the_reactants_eV": {"covered": {"rev-vdW-DF2": 1.61, "r²SCAN+rVV10": 1.67, "optB88-vdW": 1.57, "RPBE": 1.9, "range": "0.33 eV, 20% of their mean size (0.10 eV without RPBE)"}, "clean": {"rev-vdW-DF2": 1.95, "r²SCAN+rVV10": 2.02, "optB88-vdW": 1.94, "RPBE": 2.34}}, "top_above_the_free_molecule_eV": {"covered": {"rev-vdW-DF2": -0.71, "r²SCAN+rVV10": -0.94, "optB88-vdW": -0.67, "RPBE": 0.04, "range": "0.98 eV, 166% of their mean size (0.27 eV without RPBE)", "signs": "differ, but only by RPBE's"}, "clean": {"rev-vdW-DF2": -0.35, "r²SCAN+rVV10": -0.5, "optB88-vdW": -0.29, "RPBE": 0.44}}, "top_above_the_products_eV": {"covered": {"rev-vdW-DF2": 1.57, "r²SCAN+rVV10": 1.79, "optB88-vdW": 1.61, "RPBE": 1.5, "range": "0.29 eV, 18% of their mean size (0.22 eV without RPBE)"}, "clean": {"rev-vdW-DF2": 1.7, "r²SCAN+rVV10": 1.91, "optB88-vdW": 1.76, "RPBE": 1.52}}, "reaction_energy_eV": {"covered": {"rev-vdW-DF2": 0.04, "r²SCAN+rVV10": -0.12, "optB88-vdW": -0.04, "RPBE": 0.39, "range": "0.51 eV, 346% of their mean size (0.16 eV without RPBE)", "signs": "differ"}, "clean": {"rev-vdW-DF2": 0.25, "r²SCAN+rVV10": 0.12, "optB88-vdW": 0.19, "RPBE": 0.82}}, "rise_of_the_top_from_the_clean_face_eV": {"rev-vdW-DF2": -0.36, "r²SCAN+rVV10": -0.44, "optB88-vdW": -0.39, "RPBE": -0.4, "range": "0.08 eV, 20% of their mean size (0.08 eV without RPBE)", "signs": "agree"}, "rates": {"about": "By transition-state theory, at kT/h over the highest in free energy of the top and the two sides, with no tunnelling, diffusion or count of equivalent paths. Where two fragments meet, a constant is per site, and is to be multiplied by both coverages. The adsorbate's atoms vibrate harmonically on a rigid slab, with imaginary modes and those under 50 cm⁻¹ raised to that, which understates the entropy of what is loosely bound. They leave out the layer's own vibrations and the entropy of its arrangements.", "°C": [200, 300, 400], "forward": {"rev-vdW-DF2_zero_point_change_to_the_top_eV": -0.07, "rev-vdW-DF2_prefactor_over_the_top_at_300_°C_per_s": "9.1e+11", "log10_rate_constant_per_s": {"rev-vdW-DF2": [-4.4, -1.5, 0.5], "r²SCAN+rVV10": [-5.1, -2.1, 0.0], "optB88-vdW": [-4.0, -1.2, 0.8], "RPBE": [-7.5, -4.1, -1.7], "range": [3.5, 2.9, 2.5], "range_without_RPBE": [1.1, 0.9, 0.8]}}, "backward": {"rev-vdW-DF2_zero_point_change_to_the_top_eV": -0.05, "rev-vdW-DF2_prefactor_over_the_top_at_300_°C_per_s": "1.1e+13", "log10_rate_constant_per_s": {"rev-vdW-DF2": [-3.2, -0.3, 1.7], "r²SCAN+rVV10": [-5.6, -2.3, 0.0], "optB88-vdW": [-3.6, -0.7, 1.4], "RPBE": [-2.5, 0.2, 2.2], "range": [3.1, 2.5, 2.2], "range_without_RPBE": [2.4, 2.0, 1.7]}}, "from_the_gas": {"about": "Of an ideal gas that is trapped at every collision, and then either leaves or takes this step, on 15 sites a nm². It assumes a free way to where the path begins, which may be a ready hole in the layer, so the real chance may be orders of magnitude lower.", "collisions_per_site_and_s_at_10_Pa": [15000.0, 14000.0, 13000.0], "log10_chance_per_collision_if_the_way_in_is_free": {"rev-vdW-DF2": [0.0, 0.0, 0.0], "r²SCAN+rVV10": [0.0, 0.0, 0.0], "optB88-vdW": [0.0, 0.0, 0.0], "RPBE": [-4.6, -4.4, -4.3], "range": [4.6, 4.4, 4.3], "range_without_RPBE": [0.0, 0.0, 0.0]}}}, "in_rev-vdW-DF2": {"apart": {"CO*": "C to 1 Co", "C*": "C to 2 Al and 2 Co", "O*": "O to 2 Al and 1 Co"}, "along_the_path": {"before": {"eV_against_the_top_on_the_structures_mesh": -1.64, "parting_C1–O2_Å": 1.16, "bonded": "C to 1 Co"}, "top": {"eV_against_the_top_on_the_structures_mesh": 0.0, "parting_C1–O2_Å": 1.74, "bonded": "C to 2 Al and 2 Co; O to 2 Al and 1 Co"}, "after": {"eV_against_the_top_on_the_structures_mesh": -1.28, "parting_C1–O2_Å": 3.03, "bonded": "C to 2 Al and 2 Co; O to 2 Al and 1 Co"}}, "at_the_top": {"bonds_to_the_slab_Å": {"C1–Co(s)": [1.75, 1.79], "C1–Al(s)": [2.13, 2.25], "O2–Al(s)": [1.86, 1.96], "O2–Co(s)": [2.08]}, "own_bonds_Å": {"C1–O2": 1.74}, "bader_charge_e": -1.99, "bader_charges_e": {"C1": -0.76, "O2": -1.23}, "work_function_eV": {"the_layer_alone": 5.72, "with_it": 5.83}, "moment_of_the_cell_μB": {"the_layer_alone": 0.0, "with_it": 0.38}, "wavenumbers_cm-1": "409i 314 388 471 555 587", "sum_of_the_atoms_moments_without_their_signs_μB": {"about": "Some moments are opposed, so a change in the cell's moment may be one of their order.", "the_layer_alone": 4.4, "with_it": 5.6}, "to_the_nearest_spectators_Å": ["O2–O(l) 3.02", "C1–O(l) 3.18", "C1–O(l) 3.22"], "structure_Å": "C1 0.00 0.00 0.55; O2 -1.70 -0.16 0.88; Al(s) -1.65 1.25 -0.34; Al(s) 1.71 -1.19 0.13; Co(s) 0.78 1.13 -0.54; Co(s) -0.67 -1.20 -0.60; Al(s) -3.13 -1.05 -0.13; O(l) -3.49 -2.59 0.70; O(l) 3.15 -0.39 0.77; O(l) 1.53 -2.82 0.81"}}, "doubts": ["The barrier to getting through the layer from the gas has no estimate here, and may be what limits this step.", "Some of these results are doubtful; see the notes after them."], "notes_on_the_results": {"doubts": ["CO* has a moment, but r²SCAN+rVV10 would make the whole slab a magnet. So that method ran without spin, and its energy includes rev-vdW-DF2's change with spin, of -0.03 eV.", "CO* had the program's warning on its electronic state: unconfirmed state.", "C* has a moment, but r²SCAN+rVV10 would make the whole slab a magnet. So that method ran without spin, and its energy includes rev-vdW-DF2's change with spin, of -0.03 eV.", "O* has a moment, but r²SCAN+rVV10 would make the whole slab a magnet. So that method ran without spin, and its energy includes rev-vdW-DF2's change with spin, of -0.05 eV.", "The top has a moment, but r²SCAN+rVV10 would make the whole slab a magnet. So that method ran without spin, and its energy includes rev-vdW-DF2's change with spin, of -0.05 eV.", "The layer alone has a moment, but r²SCAN+rVV10 would make the whole slab a magnet. So that method ran without spin, and its energy includes rev-vdW-DF2's change with spin, of -0.03 eV."]}, "run_times": ["a search for a fragment's layers with the learned potential PET-MAD (80 atoms): 2,320 s on 16 vCPUs (AMD EPYC).", "anneals by molecular dynamics, and relaxations with a learned potential, and not DFT (70 atoms): 84 s on one shared H100.", "relaxations with a learned potential, and not DFT (70 atoms): 1 s on one shared H100.", "rev-vdW-DF2 relaxation of a slab in our DFT code, 5 runs (70 atoms): 44 to 102 s each on 16 vCPUs (AMD EPYC, Intel Xeon).", "rev-vdW-DF2 single point on a slab in our DFT code, with a search for lower electronic states, 5 runs (70 to 72 atoms): 15 to 1,227 s each on 16 vCPUs (AMD EPYC).", "a search for a fragment's poses with the learned potential PET-MAD (66 atoms): 121 s on 16 vCPUs (AMD EPYC).", "a search for a step's saddles with the learned potential PET-MAD, 2 runs (66 to 72 atoms): 721 to 1,076 s each on 16 vCPUs (AMD EPYC, Intel Xeon).", "a search for a fragment's poses among spectators with the learned potential PET-MAD (72 atoms): 179 s on 16 vCPUs (Intel Xeon).", "rev-vdW-DF2 search for a saddle and its ends in our DFT code, with the learned potential PET-MAD choosing the steps (72 atoms): 513 s on 16 vCPUs (AMD EPYC).", "r²SCAN+rVV10 single point on a slab in our DFT code, with a search for lower electronic states, 2 runs (70 to 72 atoms): 86 to 135 s each on 16 vCPUs (AMD EPYC).", "optB88-vdW single point on a slab in our DFT code, with a search for lower electronic states, 2 runs (70 to 72 atoms): 260 to 293 s each on 16 vCPUs (AMD EPYC, Intel Xeon).", "RPBE single point on a slab in our DFT code, with a search for lower electronic states, 2 runs (70 to 72 atoms): 156 to 266 s each on 16 vCPUs (AMD EPYC).", "rev-vdW-DF2 force constants of an adsorbate by finite differences in our DFT code (72 atoms): 114 s on 16 vCPUs (AMD EPYC)."]}